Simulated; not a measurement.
{"formula": "Ag2Cu2TiS4", "space_group": "I-42m", "property": "spin–orbit splittings at the band edges", "method": {"name": "r²SCAN with spin–orbit coupling", "program": "dft", "known_error": "In our tests on 11 semiconductors with no atom heavier than tellurium, r²SCAN's split-off energies were typically 5% under the measured ones (in Carrier and Wei, arXiv:cond-mat/0403409), while its gaps are usually too narrow, and its spin splittings have had only one test against measurement (Sakano et al., arXiv:1205.3005)."}, "notes": ["The bands, and so the gap, were made self-consistent with spin–orbit coupling, with no atom moved.", "Coordinates of k are in the reciprocal axes of the conventional cell.", "The remaining notes are on the crystal's structure and ground state.", "r²SCAN puts Cu's and Ag's filled d levels too high, so such a compound's gap is typically 0.6 to 1.1 eV too narrow, and can close."], "structure": {"cell": {"a": 5.528, "c": 11.691}, "sites": [["Ag", "4e", 0, 0, 0.2545], ["Cu", "4c", 0, 0.5, 0], ["Ti", "2a", 0, 0, 0], ["S", "8i", 0.2453, 0.2453, 0.107]], "relaxed_in": "r²SCAN", "starting_structure": "a calculated one, made by putting other elements into a structure from the Materials Project or the Crystallography Open Database and relaxing it with the learned potential PET-OMat"}, "values": {"r²SCAN_gap_without_the_coupling_eV": 1.73, "r²SCAN_gap_with_the_coupling_eV": 1.72, "valence_top_at": "near k = (0.45, 0.44, 0.01)", "conduction_bottom_at": "near k = (0.17, 0.17, 1)", "valence_spin_splitting_meV": 17, "conduction_spin_splitting_meV": 4}, "ground_state": {"method": "r²SCAN", "program": "dft", "energy_above_hull_meV_per_atom": 0, "magnetic_order": "none"}, "notes_on_the_results": {"notes": ["Without the coupling, neither edge is a threefold level that lies clear of the other bands, so no split-off energy is given.", "Spins at the valence edge: the band's two branches lie 17 meV apart. The edge lies 0.088 Å⁻¹ from the zone-boundary point k = (0.5, 0.5, 0), where time reversal makes them meet, and 14 meV higher than the band there. The mean of the two branches is higher at the edge too, and without the coupling the edge already lies 0.09 Å⁻¹ from that point. So it has been moved by something besides the splitting, and no linear coefficient describes it. Close to that point the band's branches part by 2αk, with α of 0.16 eV Å along [1 1 0] and next to nothing across it, which doesn't count as the edge's.", "Spins at the conduction edge: the band's two branches lie 3.7 meV apart. The edge is a valley away from the k-points at which time reversal makes them meet, so it has no linear coefficient. Of such points the band comes nearest to the edge at the zone-boundary point k = (0, 0, 1), 30 meV higher, near which its branches part by 2αk, with α of 0.06 eV Å across [0 0 1] and next to nothing along it."]}, "run_times": {"this_property": ["r²SCAN+SOC single point with band energies (9 atoms, 75 k-points, with a search for the band edges over many further k-points): 26 s on 16 vCPUs (AMD EPYC)."]}}